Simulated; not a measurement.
{"formula": "SrYAgSe3", "space_group": "Cmcm", "property": "Seebeck coefficient against doping and temperature", "of": {"carriers": "electrons"}, "method": {"name": "Boltzmann equation at a constant relaxation time, on r²SCAN's bands with spin–orbit coupling and without rVV10", "program": "The DFT code and BoltzTraP2 26.3.1", "known_error": "In our only tests with gaps over 1 eV in r²SCAN, on three oxides and TiCoSb, whose gaps reach 2.2 eV, it fell short of all 14 measured coefficients, typically by a third. Our checks add no k-points between the lines that a note describes, so a value can occasionally be off by several times what they show, above all where many bands cross near an edge, as in a supercell."}, "notes": ["Each mass is that of one parabolic band with as many electrons and the same conductivity or Seebeck coefficient.", "The values without an axis are for grains of all orientations side by side.", "While one sign of carrier conducts, the coefficient depends on how the relaxation time changes with energy, and not on its length. The second set of values has scattering in proportion to the density of states, which in doped crystals missed measurements by more, nearly always falling short, and sometimes had the wrong sign.", "The highest power factor is sought among the dopings of 10¹⁷ to 10²¹ per cm³ that give the coefficient the carriers' own sign, and leave the Fermi level within 0.5 eV of the gap.", "Doping only moves the Fermi level in the static crystal's bands, which is crude at 10²¹ per cm³. Phonon drag and polarons are left out, and whether the crystal can be so doped or so heated isn't calculated.", "The remaining notes are on the crystal's structure and ground state.", "r²SCAN+rVV10 puts Cu's and Ag's filled d levels too high, so such a compound's gap is typically 0.6 to 1.1 eV too narrow, and can close."], "caution": "The crystal's structure or ground state is in some doubt; see the notes after the results.", "values": {"net_doping_per_cm3": [1e+18, 1e+19, 1e+20, 1e+21], "seebeck_coefficient_microvolt_per_K": {"300 K": [-470, -276, -111, -33], "600 K": [-568, -371, -187, -62], "900 K": [-627, -430, -239, -87]}, "seebeck_coefficient_with_scattering_by_density_of_states_microvolt_per_K": {"300 K": [-419, -227, -72, -10], "600 K": [-510, -313, -133, -27], "900 K": [-564, -366, -178, -41]}, "seebeck_coefficient_by_axis_microvolt_per_K": {"a": {"300 K": [-473, -279, -114, -38], "600 K": [-574, -377, -194, -70], "900 K": [-636, -439, -248, -95]}, "b": {"300 K": [-473, -278, -112, -18], "600 K": [-566, -369, -183, -38], "900 K": [-616, -418, -225, -58]}, "c": {"300 K": [-457, -263, -97, -25], "600 K": [-548, -352, -168, -50], "900 K": [-606, -409, -219, -84]}}, "conductivity_over_relaxation_time_1e18_per_ohm_m_s": {"300 K": [0.038, 0.38, 3.7, 32], "600 K": [0.036, 0.36, 3.6, 31], "900 K": [0.035, 0.35, 3.4, 29]}, "conductivity_over_relaxation_time_by_axis_1e18_per_ohm_m_s": {"a": {"300 K": [0.067, 0.67, 6.6, 65], "600 K": [0.066, 0.66, 6.6, 64], "900 K": [0.066, 0.66, 6.5, 62]}, "b": {"300 K": [0.025, 0.25, 2.5, 18], "600 K": [0.025, 0.25, 2.4, 17], "900 K": [0.023, 0.23, 2.2, 16]}, "c": {"300 K": [0.022, 0.21, 1.9, 11], "600 K": [0.018, 0.18, 1.7, 11], "900 K": [0.016, 0.16, 1.5, 10]}}, "undoped_seebeck_coefficient_microvolt_per_K": {"900 K": -133}, "undoped_seebeck_coefficient_with_scattering_by_density_of_states_microvolt_per_K": {"900 K": -243}, "undoped_seebeck_coefficient_by_axis_microvolt_per_K": {"a": {"900 K": -373}, "b": {"900 K": -167}, "c": {"900 K": 396}}, "undoped_conductivity_over_relaxation_time_1e18_per_ohm_m_s": {"900 K": 0.00017}, "undoped_conductivity_over_relaxation_time_by_axis_1e18_per_ohm_m_s": {"a": {"900 K": 0.00028}, "b": {"900 K": 0.00011}, "c": {"900 K": 0.00013}}, "undoped_carriers_of_each_sign_per_cm3": {"900 K": 2800000000000000.0}, "fermi_level_above_the_conduction_band_bottom_eV": {"300 K": [-0.07, -0.01, 0.09, 0.36], "600 K": [-0.21, -0.09, 0.06, 0.35], "900 K": [-0.36, -0.19, 0.01, 0.33]}, "conductivity_mass_in_electron_masses": {"300 K": [0.74, 0.75, 0.77, 0.89], "600 K": [0.77, 0.78, 0.79, 0.92], "900 K": [0.81, 0.81, 0.83, 0.96]}, "seebeck_mass_in_electron_masses": {"300 K": [0.83, 0.84, 0.88, 1.1], "600 K": [0.89, 0.89, 0.92, 1.0], "900 K": [0.94, 0.94, 0.96, 1.0]}, "highest_power_factor_over_relaxation_time_1e10_W_per_m_K2_s": {"300 K": 4.5, "600 K": 14, "900 K": 25}, "doping_at_that_power_factor_per_cm3": {"300 K": 9e+19, "600 K": 3e+20, "900 K": 4e+20}, "seebeck_coefficient_at_that_power_factor_microvolt_per_K": {"300 K": -117, "600 K": -114, "900 K": -133}, "gap_of_these_bands_eV": 1.66}, "structure": {"cell": {"a": 4.163, "b": 13.716, "c": 10.627}, "sites": [["Ag", "4c", 0, 0.4723, 0.25], ["Sr", "4c", 0, 0.7547, 0.25], ["Y", "4a", 0, 0, 0], ["Se", "4c", 0, 0.0892, 0.25], ["Se", "8f", 0, 0.3584, 0.0548]], "relaxed_in": "r²SCAN+rVV10", "starting_structure": "a calculated one, made by putting other elements into a structure from the Materials Project or the Crystallography Open Database and relaxing it with the learned potential PET-OMat"}, "ground_state": {"method": "r²SCAN+rVV10", "program": "dft", "energy_above_hull_meV_per_atom": 9, "magnetic_order": "none"}, "notes_on_the_results": {"notes": ["The bands have a gap of 1.66 eV, against a gap of 1.75 eV without spin–orbit coupling.", "Within 0.3 eV of their bottom, the conduction bands have minima at the zone-boundary point k = (0, 1, 0) (one valley). Here k is in the reciprocal axes of the conventional cell. Valleys with a barrier of under 15 meV between them count as one. Where two bands cross, the interpolation can make the crossing look like a valley.", "The sums count the calculated bands' states within 1.2 eV of the band edges, with BoltzTraP2's limit on the Fermi function's argument (fd._FD_XMAX) set to 60. For the second set, our script finds the mean squared velocity at each energy in bins of 0.005 meV, on up to eight randomly shifted k-meshes.", "BoltzTraP2 interpolated the bands from 354 k-points that symmetry leaves distinct, and misses further points near the edges by about 1 meV. The crystal's lattice planes lie up to 10.6 Å apart, so each k-point near a band edge was put on a line of 12 across the zone, at right angles to those planes. As a check, the sums were repeated with lines of half as many, and with a Fourier series that is smoother from one line to the next, each time with other random shifts. That changes the given tables of Seebeck coefficients and conductivities by 3% or less, with a coefficient's size taken as at least 86 μV/K and at most 500.", "The undoped values hang on the gap, and the coefficient above all on the assumption that electrons and holes have the same relaxation time. At 900 K they hold only for a perfect crystal, since a real one's defects can outnumber so few carriers. At 300 and 600 K so few carriers cross the gap that they aren't given.", "The remaining notes are on the crystal's structure and ground state.", "The crystal lies 9 meV per atom above another structure of this formula, one from Alexandria in space group P2_1/m."]}, "run_times": {"this_property": ["r²SCAN single point, 2 runs (12 atoms): 11 s (48 k-points) and 19 s (144 k-points) on 4 vCPUs (AMD EPYC).", "r²SCAN single point with band energies, 2 runs (12 atoms, 48 k-points): 12 s (bands at 8 k-points) and 22 s (bands at 52 k-points) on 4 vCPUs (AMD EPYC).", "r²SCAN+SOC single point with band energies, 3 runs (12 atoms, 48 k-points): from 24 s (bands at 34 k-points) to 49 s (bands at 85 k-points) on 16 vCPUs (AMD EPYC), summing to 1.7 min.", "r²SCAN+SOC single point with band energies (12 atoms, 48 k-points, bands at 205 k-points): 4.8 min on 16 vCPUs (Intel Xeon).", "BoltzTraP2, band interpolation and Boltzmann transport, 3 runs (12 atoms, 9 bands): from 10 s to 11 s (both of those: 354 irreducible k-points) on 4 vCPUs (AMD EPYC), summing to 31 s.", "BoltzTraP2, band interpolation and search for valleys (12 atoms, 9 bands, 155 irreducible k-points): 2 s on 4 vCPUs (AMD EPYC).", "Together these used 1.9 vCPU-hours."]}}